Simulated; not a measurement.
{"material": "amorphous Pr₂Si₂O₇ on GaP", "family": "amorphous insulators on silicon, germanium and other cubic channels", "design": {"channel": "GaP", "host": "Pr", "guest": "Si", "share": 0.5, "nitrogen": 0}, "what": "one periodic stack of amorphous Pr₂Si₂O₇ and GaP(001), with two interfaces", "formula": "Ga48Pr22O89P40Si22", "method": "A stack is periodic, with two abrupt interfaces on GaP(001), and has no native oxide, interlayer, hydrogen or fixed charge. Both of the channel's faces end in Ga. The insulator has just enough extra anions to take the electrons of the faces' cut bonds. The insulator was melted and quenched between the faces by the learned potential PET-MAD, with every mass set to 25 u, under restraints that keep the channel whole, its back bonds free of anions, the anions apart and the film unpolarised. Then r²SCAN relaxed it for up to about eight steps at one k-point, with the channel's inner planes held, and lined up the two sides by the potentials at their atoms. The insulator's edges are medians over 6 cells of the glass alone, which PET-MAD quenched and r²SCAN relaxed. They are from PBE0 with 1/ε∞ of exact exchange, in one snapshot of PET-MAD's zero-point and 300 K vibrations. The channel's edges are HSE06's at r²SCAN's lattice, with the valence edge raised as spin–orbit coupling raises r²SCAN's. The code is our DFT code, but for the channel's lattice and spin–orbit shift and the glass's ε∞, which are VASP's.", "check_against_measurements": {"summary": "This method failed its check, against internal photoemission from one group on 12 channels and photoemission from seven groups on silicon. Between channels, a change in the insulator's conduction edge over the channel's valence edge was 0.68 eV off (root mean square), where 0.5 was allowed and predicting no change gives 0.70. A change of insulator was 0.69 eV off for electrons, against 0.64, and 0.87 for holes, against 0.92. Without silica, both were about twice as far off as predicting no change. Against internal photoemission, the conduction edges of insulators other than silica lay 0.5 eV too low on silicon, on average, and 0.5 eV too high on germanium. Barriers for holes were 0.7 eV too high on average, and Al₂O₃'s and HfO₂'s on silicon 0.9 to 2.3 eV too high. Nine of the alloy channels weren't compared, SiGe among them. The channel's gap, which the barrier for electrons subtracts, is unchecked, as are the density, the permittivity and the bonds.", "properties": {}}, "known_limit": "Where our DFT code holds a lanthanide's 4f shell in the core, it uses pslibrary's PAW files with an added f projector. That projector was set by agreement with VASP, so a repeat in VASP isn't wholly independent.", "caveats": ["The potential feels no long-range field, and it sets where the ions near the interface end up, and so the interface's dipole. Melting eight pairs again in r²SCAN moved their mean barriers by up to 0.7 eV, and the standard errors leave that out.", "A stack has a gap if r²SCAN gives it over 0.3 eV at its one k-point. The others are averaged in, and the mean is unsound if they are the majority.", "The learned potential treated Pr as La. DFT has Pr with its 4f shell in the core, so the edges leave out any 4f levels.", "By our own rule, a cell is partly crystallised if its cations' strongest Bragg peak is over half a perfect crystal's. Glassy ones have 0.15 to 0.4 of it, and some lie between.", "The hybrid's gaps of these glasses can miss those of real films by about 2 eV either way. Silica's is 9.9 eV against a measured 8.9 (Afanas'ev and Stesmans, 2000)."], "this_stack": {"electron_barrier_ev": 2.501, "hole_barrier_ev": 2.025, "r2scan_gap_at_one_k_point_ev": 2.137}, "mean_of_all_stacks": {"electron_barrier_ev": 2.136, "hole_barrier_ev": 2.391, "percent_with_a_gap": 100.0}, "partly_crystallised": false, "strongest_bragg_peak_of_the_cations": 0.185, "mean_atom_of_the_channel_faces": {"bonds_to_insulator_anions": 2.0, "bonds_to_insulator_cations": 0.0, "bonds_along_the_face": 0.0, "share_with_under_four_bonds": 0.0}, "largest_force_left_ev_angstrom": 0.096, "quench_ps": 13.8, "structure_from_learned_potential": {"lattice_angstrom": [[10.9, 0.0, 0.0], [0.0, 10.9, 0.0], [0.0, 0.0, 32.741]], "sites_fractional": [["Ga", 0.9966, 0.9656, 0.4226], ["Ga", 0.2601, 0.266, 0.4206], ["Ga", 0.9868, 0.4717, 0.4133], ["Ga", 0.2573, 0.7662, 0.4173], ["Ga", 0.4766, 0.9713, 0.4096], ["Ga", 0.7584, 0.2641, 0.4135], ["Ga", 0.4561, 0.5017, 0.4119], ["Ga", 0.7658, 0.7456, 0.4187], ["P", 0.1244, 0.3612, 0.3743], ["P", 0.3719, 0.1277, 0.3747], ["P", 0.1215, 0.8709, 0.374], ["P", 0.3611, 0.6354, 0.3705], ["P", 0.6094, 0.3769, 0.3767], ["P", 0.8771, 0.115, 0.3797], ["P", 0.6267, 0.8604, 0.3761], ["P", 0.8788, 0.6189, 0.3748], ["Ga", 0.9943, 0.2389, 0.3336], ["Ga", 0.2463, 0.0009, 0.3333], ["Ga", 0.9988, 0.7471, 0.3325], ["Ga", 0.2437, 0.4958, 0.332], ["Ga", 0.498, 0.2481, 0.3323], ["Ga", 0.7498, 0.9972, 0.3351], ["Ga", 0.5011, 0.7483, 0.3314], ["Ga", 0.7446, 0.4985, 0.334], ["P", 0.125, 0.125, 0.2913], ["P", 0.375, 0.375, 0.2913], ["P", 0.125, 0.625, 0.2913], ["P", 0.375, 0.875, 0.2913], ["P", 0.625, 0.125, 0.2913], ["P", 0.875, 0.375, 0.2913], ["P", 0.625, 0.625, 0.2913], ["P", 0.875, 0.875, 0.2913], ["Ga", 0.0, 0.0, 0.2497], ["Ga", 0.25, 0.25, 0.2497], ["Ga", 0.0, 0.5, 0.2497], ["Ga", 0.25, 0.75, 0.2497], ["Ga", 0.5, 0.0, 0.2497], ["Ga", 0.75, 0.25, 0.2497], ["Ga", 0.5, 0.5, 0.2497], ["Ga", 0.75, 0.75, 0.2497], ["P", 0.125, 0.375, 0.2081], ["P", 0.375, 0.125, 0.2081], ["P", 0.125, 0.875, 0.2081], ["P", 0.375, 0.625, 0.2081], ["P", 0.625, 0.375, 0.2081], ["P", 0.875, 0.125, 0.2081], ["P", 0.625, 0.875, 0.2081], ["P", 0.875, 0.625, 0.2081], ["Ga", 0.0, 0.25, 0.1665], ["Ga", 0.25, 0.0, 0.1665], ["Ga", 0.0, 0.75, 0.1665], ["Ga", 0.25, 0.5, 0.1665], ["Ga", 0.5, 0.25, 0.1665], ["Ga", 0.75, 0.0, 0.1665], ["Ga", 0.5, 0.75, 0.1665], ["Ga", 0.75, 0.5, 0.1665], ["P", 0.125, 0.125, 0.1248], ["P", 0.375, 0.375, 0.1248], ["P", 0.125, 0.625, 0.1248], ["P", 0.375, 0.875, 0.1248], ["P", 0.625, 0.125, 0.1248], ["P", 0.875, 0.375, 0.1248], ["P", 0.625, 0.625, 0.1248], ["P", 0.875, 0.875, 0.1248], ["Ga", 0.0034, 0.9972, 0.083], ["Ga", 0.2521, 0.2494, 0.0829], ["Ga", 0.995, 0.504, 0.0846], ["Ga", 0.2596, 0.7438, 0.0849], ["Ga", 0.5028, 0.0011, 0.0827], ["Ga", 0.756, 0.2443, 0.082], ["Ga", 0.5069, 0.4941, 0.0829], ["Ga", 0.7523, 0.75, 0.0817], ["P", 0.1208, 0.3789, 0.0457], ["P", 0.3855, 0.1314, 0.0387], ["P", 0.1365, 0.87, 0.0452], ["P", 0.3922, 0.6277, 0.042], ["P", 0.6336, 0.3708, 0.0399], ["P", 0.8863, 0.1204, 0.0378], ["P", 0.6343, 0.8827, 0.0397], ["P", 0.878, 0.6257, 0.0378], ["Ga", 0.9938, 0.2724, 0.0003], ["Ga", 0.2794, 0.9777, 0.0057], ["Ga", 0.0349, 0.7311, 0.0027], ["Ga", 0.2404, 0.5172, 0.0099], ["Ga", 0.5337, 0.2304, 0.9956], ["Ga", 0.7463, 0.0139, 0.995], ["Ga", 0.5041, 0.7684, 0.9986], ["Ga", 0.7764, 0.4752, 0.9978], ["Si", 0.622, 0.0584, 0.6966], ["Pr", 0.7224, 0.2629, 0.9088], ["O", 0.0173, 0.4509, 0.6653], ["O", 0.8324, 0.2064, 0.7233], ["O", 0.0009, 0.0012, 0.6656], ["O", 0.7015, 0.5588, 0.8082], ["O", 0.9714, 0.7385, 0.5795], ["O", 0.0869, 0.2427, 0.9529], ["O", 0.1611, 0.2466, 0.6227], ["O", 0.9364, 0.8492, 0.8822], ["O", 0.7877, 0.5977, 0.5569], ["O", 0.7962, 0.936, 0.9466], ["O", 0.0095, 0.8477, 0.7958], ["O", 0.4091, 0.7642, 0.8787], ["O", 0.164, 0.6396, 0.881], ["O", 0.3016, 0.4404, 0.4424], ["O", 0.4985, 0.305, 0.9447], ["O", 0.8662, 0.3765, 0.4356], ["Si", 0.2971, 0.0377, 0.8684], ["Si", 0.6228, 0.5744, 0.4875], ["Si", 0.2039, 0.5279, 0.4733], ["O", 0.7329, 0.8036, 0.76], ["Pr", 0.4842, 0.8832, 0.6224], ["O", 0.6251, 0.3562, 0.8492], ["Pr", 0.72, 0.2067, 0.7986], ["O", 0.3232, 0.783, 0.6628], ["O", 0.5722, 0.6457, 0.5285], ["O", 0.6352, 0.1989, 0.6777], ["O", 0.9949, 0.0467, 0.9187], ["O", 0.2455, 0.4948, 0.5194], ["Pr", 0.2071, 0.9587, 0.6759], ["O", 0.6685, 0.9891, 0.5941], ["Pr", 0.969, 0.227, 0.6575], ["O", 0.9319, 0.1358, 0.5949], ["Si", 0.7093, 0.8785, 0.8023], ["Si", 0.6722, 0.6954, 0.5609], ["Pr", 0.1978, 0.4523, 0.598], ["O", 0.8028, 0.0007, 0.7991], ["O", 0.8595, 0.5745, 0.7137], ["Si", 0.3505, 0.636, 0.6769], ["O", 0.0559, 0.0991, 0.7731], ["O", 0.7011, 0.2181, 0.4636], ["O", 0.1435, 0.6208, 0.9772], ["Pr", 1.0, 0.0225, 0.8387], ["O", 0.6131, 0.0792, 0.7464], ["O", 0.5682, 0.9198, 0.8126], ["O", 0.4053, 0.0078, 0.8992], ["Pr", 0.3133, 0.6675, 0.83], ["O", 0.088, 0.8329, 0.7227], ["O", 0.962, 0.2113, 0.5185], ["Si", 0.5937, 0.5978, 0.9306], ["O", 0.3448, 0.0976, 0.8255], ["O", 0.3302, 0.5583, 0.634], ["O", 0.2068, 0.6735, 0.4617], ["O", 0.6569, 0.4376, 0.5028], ["Pr", 0.9708, 0.81, 0.5046], ["O", 0.294, 0.2074, 0.4707], ["Pr", 0.333, 0.0182, 0.4985], ["O", 0.1194, 0.3609, 0.8503], ["O", 0.4988, 0.5615, 0.461], ["Si", 0.6002, 0.5017, 0.8388], ["O", 0.1988, 0.9274, 0.8629], ["Si", 0.9741, 0.3744, 0.8377], ["Si", 0.8806, 0.5074, 0.671], ["Pr", 0.248, 0.8007, 0.9224], ["O", 0.4625, 0.5069, 0.818], ["O", 0.8562, 0.5981, 0.6327], ["O", 0.591, 0.737, 0.9489], ["Si", 0.1587, 0.1801, 0.7492], ["O", 0.0999, 0.2506, 0.7106], ["O", 0.6841, 0.108, 0.8713], ["Pr", 0.9088, 0.6607, 0.8316], ["O", 0.6508, 0.1331, 0.9705], ["O", 0.0589, 0.4902, 0.4658], ["O", 0.7327, 0.8231, 0.5413], ["O", 0.7386, 0.9761, 0.6809], ["Pr", 0.8648, 0.9264, 0.6138], ["O", 0.8991, 0.2438, 0.842], ["Pr", 0.4226, 0.9785, 0.7646], ["O", 0.4891, 0.6349, 0.6966], ["Si", 0.9111, 0.6051, 0.5864], ["O", 0.7325, 0.6484, 0.4646], ["O", 0.0151, 0.8247, 0.9565], ["O", 0.1122, 0.6462, 0.7841], ["Si", 0.3974, 0.4129, 0.9382], ["O", 0.9915, 0.4895, 0.5713], ["O", 0.2028, 0.1464, 0.8892], ["Pr", 0.4232, 0.3616, 0.5109], ["O", 0.7059, 0.0372, 0.514], ["Pr", 0.5895, 0.908, 0.8889], ["O", 0.1999, 0.0195, 0.9579], ["O", 0.4973, 0.9211, 0.5439], ["Pr", 0.8991, 0.9574, 0.7321], ["O", 0.0895, 0.953, 0.4697], ["O", 0.9602, 0.9683, 0.5457], ["O", 0.5333, 0.0347, 0.4574], ["Pr", 0.1092, 0.4671, 0.9157], ["O", 0.3751, 0.8598, 0.9799], ["O", 0.6066, 0.5831, 0.8815], ["Si", 0.7225, 0.2915, 0.7045], ["O", 0.2627, 0.084, 0.7321], ["O", 0.6579, 0.3674, 0.7407], ["O", 0.2657, 0.8283, 0.7793], ["Pr", 0.6539, 0.5943, 0.7385], ["Pr", 0.327, 0.3151, 0.8329], ["O", 0.8824, 0.3669, 0.9725], ["O", 0.3567, 0.8856, 0.439], ["Pr", 0.0983, 0.4715, 0.737], ["Si", 0.643, 0.9479, 0.5474], ["O", 0.3256, 0.276, 0.5695], ["O", 0.9548, 0.4432, 0.7948], ["O", 0.4928, 0.9891, 0.686], ["O", 0.9237, 0.47, 0.8738], ["O", 0.155, 0.1073, 0.5552], ["Si", 0.0011, 0.111, 0.5515], ["O", 0.2521, 0.5837, 0.7099], ["O", 0.2864, 0.4055, 0.9705], ["O", 0.2195, 0.2968, 0.7735], ["O", 0.31, 0.0477, 0.6126], ["O", 0.3295, 0.4147, 0.8946], ["Si", 0.2458, 0.1666, 0.5916], ["Si", 0.6159, 0.1214, 0.4863], ["Si", 0.1246, 0.1164, 0.9315], ["O", 0.6222, 0.7279, 0.6048], ["O", 0.7424, 0.798, 0.842], ["O", 0.8746, 0.8549, 0.4418], ["O", 0.4601, 0.5467, 0.9452], ["O", 0.5109, 0.1765, 0.5161], ["Si", 0.1235, 0.7891, 0.7686], ["Pr", 0.8701, 0.388, 0.5074], ["O", 0.7863, 0.3856, 0.6696], ["Si", 0.9301, 0.9066, 0.927], ["O", 0.702, 0.515, 0.9493]]}, "structure_after_r2scan": {"lattice_angstrom": [[10.9, 0.0, 0.0], [0.0, 10.9, 0.0], [0.0, 0.0, 32.741]], "sites_fractional": [["Ga", 0.9934, 0.9662, 0.4242], ["Ga", 0.2538, 0.2702, 0.4209], ["Ga", 0.9799, 0.4725, 0.414], ["Ga", 0.2525, 0.7659, 0.4169], ["Ga", 0.4696, 0.9736, 0.41], ["Ga", 0.7527, 0.2691, 0.4157], ["Ga", 0.4554, 0.4999, 0.4124], ["Ga", 0.7606, 0.7477, 0.4194], ["P", 0.1195, 0.3647, 0.3742], ["P", 0.3693, 0.132, 0.3747], ["P", 0.1172, 0.8728, 0.3742], ["P", 0.3614, 0.6359, 0.371], ["P", 0.6088, 0.3794, 0.3759], ["P", 0.8742, 0.1187, 0.3813], ["P", 0.6226, 0.8632, 0.3766], ["P", 0.8752, 0.6213, 0.3751], ["Ga", 0.9926, 0.2388, 0.334], ["Ga", 0.2457, 0.001, 0.3337], ["Ga", 0.9975, 0.747, 0.3327], ["Ga", 0.2438, 0.4961, 0.3325], ["Ga", 0.4981, 0.2483, 0.3324], ["Ga", 0.7497, 0.9983, 0.3359], ["Ga", 0.5009, 0.7485, 0.3316], ["Ga", 0.7444, 0.4992, 0.3339], ["P", 0.125, 0.125, 0.2913], ["P", 0.375, 0.375, 0.2913], ["P", 0.125, 0.625, 0.2913], ["P", 0.375, 0.875, 0.2913], ["P", 0.625, 0.125, 0.2913], ["P", 0.875, 0.375, 0.2913], ["P", 0.625, 0.625, 0.2913], ["P", 0.875, 0.875, 0.2913], ["Ga", 0.0, 0.0, 0.2497], ["Ga", 0.25, 0.25, 0.2497], ["Ga", 0.0, 0.5, 0.2497], ["Ga", 0.25, 0.75, 0.2497], ["Ga", 0.5, 0.0, 0.2497], ["Ga", 0.75, 0.25, 0.2497], ["Ga", 0.5, 0.5, 0.2497], ["Ga", 0.75, 0.75, 0.2497], ["P", 0.125, 0.375, 0.2081], ["P", 0.375, 0.125, 0.2081], ["P", 0.125, 0.875, 0.2081], ["P", 0.375, 0.625, 0.2081], ["P", 0.625, 0.375, 0.2081], ["P", 0.875, 0.125, 0.2081], ["P", 0.625, 0.875, 0.2081], ["P", 0.875, 0.625, 0.2081], ["Ga", 0.0, 0.25, 0.1665], ["Ga", 0.25, 0.0, 0.1665], ["Ga", 0.0, 0.75, 0.1665], ["Ga", 0.25, 0.5, 0.1665], ["Ga", 0.5, 0.25, 0.1665], ["Ga", 0.75, 0.0, 0.1665], ["Ga", 0.5, 0.75, 0.1665], ["Ga", 0.75, 0.5, 0.1665], ["P", 0.125, 0.125, 0.1248], ["P", 0.375, 0.375, 0.1248], ["P", 0.125, 0.625, 0.1248], ["P", 0.375, 0.875, 0.1248], ["P", 0.625, 0.125, 0.1248], ["P", 0.875, 0.375, 0.1248], ["P", 0.625, 0.625, 0.1248], ["P", 0.875, 0.875, 0.1248], ["Ga", 0.0017, 0.999, 0.0827], ["Ga", 0.252, 0.2496, 0.0826], ["Ga", 0.9918, 0.5061, 0.0847], ["Ga", 0.2572, 0.7469, 0.085], ["Ga", 0.5014, 0.0013, 0.0823], ["Ga", 0.754, 0.2461, 0.0818], ["Ga", 0.5055, 0.4959, 0.0826], ["Ga", 0.7504, 0.7521, 0.0812], ["P", 0.1181, 0.3806, 0.0471], ["P", 0.3842, 0.1306, 0.0384], ["P", 0.1334, 0.8713, 0.0448], ["P", 0.3911, 0.6333, 0.0429], ["P", 0.632, 0.3723, 0.0395], ["P", 0.8841, 0.1243, 0.0375], ["P", 0.6311, 0.8841, 0.0388], ["P", 0.8762, 0.6282, 0.0376], ["Ga", 0.9923, 0.2783, 0.0007], ["Ga", 0.2763, 0.978, 0.0047], ["Ga", 0.0351, 0.7311, 0.0016], ["Ga", 0.2407, 0.5184, 0.0119], ["Ga", 0.5294, 0.234, 0.9947], ["Ga", 0.7424, 0.019, 0.9948], ["Ga", 0.4989, 0.7702, 0.9971], ["Ga", 0.7731, 0.479, 0.9967], ["Si", 0.6096, 0.0704, 0.6971], ["Pr", 0.6974, 0.2643, 0.9055], ["O", 0.0187, 0.4608, 0.6622], ["O", 0.825, 0.2079, 0.7231], ["O", 0.99, 0.0202, 0.6673], ["O", 0.6161, 0.5741, 0.8015], ["O", 0.9497, 0.7688, 0.5843], ["O", 0.0889, 0.2483, 0.9539], ["O", 0.1561, 0.2523, 0.6264], ["O", 0.9272, 0.8605, 0.8826], ["O", 0.7815, 0.6181, 0.5577], ["O", 0.7921, 0.9349, 0.9483], ["O", 0.0029, 0.8664, 0.7968], ["O", 0.3967, 0.7603, 0.8767], ["O", 0.1339, 0.6463, 0.8782], ["O", 0.2953, 0.4421, 0.4427], ["O", 0.4934, 0.3026, 0.9422], ["O", 0.8604, 0.3798, 0.4383], ["Si", 0.2866, 0.0326, 0.8676], ["Si", 0.6218, 0.5723, 0.4893], ["Si", 0.2007, 0.5313, 0.4736], ["O", 0.7351, 0.8121, 0.7565], ["Pr", 0.4674, 0.8923, 0.6241], ["O", 0.6034, 0.3588, 0.846], ["Pr", 0.7, 0.2116, 0.7985], ["O", 0.3097, 0.7994, 0.6667], ["O", 0.5647, 0.6502, 0.5279], ["O", 0.6254, 0.2111, 0.6785], ["O", 0.987, 0.0539, 0.9205], ["O", 0.2379, 0.4967, 0.5199], ["Pr", 0.1961, 0.977, 0.6782], ["O", 0.6496, 0.0019, 0.5957], ["Pr", 0.9644, 0.239, 0.6608], ["O", 0.9204, 0.1593, 0.5972], ["Si", 0.706, 0.8766, 0.8003], ["Si", 0.658, 0.7073, 0.5612], ["Pr", 0.1875, 0.4591, 0.6016], ["O", 0.7909, 0.0066, 0.8], ["O", 0.8694, 0.5732, 0.7148], ["Si", 0.3355, 0.6519, 0.6814], ["O", 0.0423, 0.117, 0.7763], ["O", 0.6633, 0.2256, 0.4599], ["O", 0.1439, 0.6174, 0.9766], ["Pr", 0.9836, 0.0359, 0.8399], ["O", 0.5993, 0.0898, 0.747], ["O", 0.561, 0.9096, 0.8095], ["O", 0.3914, 0.9967, 0.899], ["Pr", 0.2902, 0.6716, 0.8275], ["O", 0.0739, 0.8499, 0.7228], ["O", 0.9578, 0.2367, 0.5213], ["Si", 0.5798, 0.594, 0.9298], ["O", 0.3367, 0.0979, 0.8261], ["O", 0.3104, 0.5731, 0.6391], ["O", 0.2121, 0.6748, 0.4618], ["O", 0.6654, 0.4421, 0.5073], ["Pr", 0.94, 0.8328, 0.5089], ["O", 0.2838, 0.2107, 0.4708], ["Pr", 0.3189, 0.0182, 0.4978], ["O", 0.0881, 0.3548, 0.8573], ["O", 0.4994, 0.5438, 0.463], ["Si", 0.5588, 0.5019, 0.8392], ["O", 0.1836, 0.927, 0.8621], ["Si", 0.9488, 0.385, 0.8414], ["Si", 0.8817, 0.5134, 0.6706], ["Pr", 0.2408, 0.8024, 0.9208], ["O", 0.4092, 0.4932, 0.8328], ["O", 0.8461, 0.6068, 0.6341], ["O", 0.5797, 0.7352, 0.9468], ["Si", 0.1469, 0.1979, 0.7529], ["O", 0.0896, 0.2718, 0.7148], ["O", 0.6569, 0.105, 0.8688], ["Pr", 0.9328, 0.6796, 0.838], ["O", 0.6529, 0.1422, 0.9705], ["O", 0.0546, 0.4981, 0.4656], ["O", 0.714, 0.8369, 0.5415], ["O", 0.7264, 0.988, 0.6815], ["Pr", 0.8498, 0.9536, 0.616], ["O", 0.8686, 0.2564, 0.8443], ["Pr", 0.411, 0.9876, 0.7651], ["O", 0.4771, 0.651, 0.6986], ["Si", 0.9016, 0.6298, 0.5885], ["O", 0.7273, 0.6503, 0.4652], ["O", 0.0136, 0.8245, 0.9552], ["O", 0.0955, 0.6632, 0.7848], ["Si", 0.3847, 0.4063, 0.9431], ["O", 0.9917, 0.5243, 0.571], ["O", 0.1941, 0.1439, 0.8886], ["Pr", 0.4108, 0.3629, 0.5115], ["O", 0.689, 0.0497, 0.5154], ["Pr", 0.5766, 0.8956, 0.8838], ["O", 0.1937, 0.0203, 0.9577], ["O", 0.479, 0.929, 0.5457], ["Pr", 0.8888, 0.9745, 0.7333], ["O", 0.0813, 0.9545, 0.4724], ["O", 0.937, 0.9952, 0.547], ["O", 0.5195, 0.0263, 0.4597], ["Pr", 0.0783, 0.4703, 0.9196], ["O", 0.3661, 0.8563, 0.9793], ["O", 0.5965, 0.5793, 0.881], ["Si", 0.7185, 0.2988, 0.7048], ["O", 0.249, 0.1002, 0.735], ["O", 0.6591, 0.3772, 0.741], ["O", 0.2563, 0.838, 0.7779], ["Pr", 0.6518, 0.6058, 0.7354], ["Pr", 0.2924, 0.3107, 0.8417], ["O", 0.8949, 0.3865, 0.972], ["O", 0.3446, 0.8914, 0.4375], ["Pr", 0.0829, 0.4854, 0.739], ["Si", 0.624, 0.9611, 0.549], ["O", 0.3143, 0.2861, 0.5716], ["O", 0.9439, 0.4605, 0.7994], ["O", 0.4796, 0.0025, 0.6866], ["O", 0.902, 0.4815, 0.8776], ["O", 0.1423, 0.1179, 0.5577], ["Si", 0.9892, 0.1331, 0.554], ["O", 0.2407, 0.6038, 0.7162], ["O", 0.3168, 0.3904, 0.9862], ["O", 0.2037, 0.3133, 0.7788], ["O", 0.2997, 0.0536, 0.6138], ["O", 0.2851, 0.4001, 0.9073], ["Si", 0.237, 0.1748, 0.5935], ["Si", 0.5952, 0.1251, 0.4864], ["Si", 0.1193, 0.1201, 0.9321], ["O", 0.6037, 0.7362, 0.6046], ["O", 0.7422, 0.7935, 0.8391], ["O", 0.8667, 0.86, 0.4418], ["O", 0.4446, 0.5437, 0.9427], ["O", 0.4885, 0.174, 0.5165], ["Si", 0.112, 0.8056, 0.7682], ["Pr", 0.8783, 0.4185, 0.5104], ["O", 0.7882, 0.3901, 0.6699], ["Si", 0.9255, 0.912, 0.9281], ["O", 0.6869, 0.512, 0.9501]]}, "definitions": "The barrier for holes is the channel's valence edge less the insulator's, and that for electrons is the insulator's conduction edge less the channel's. By our own rule, the glass's valence edge passes over one filled level for every 20 anions, which in oxides usually puts it 0.2 to 0.7 eV under the highest, and with nitrogen can put it further. Its conduction edge passes over up to as many empty levels that are spread over fewer than ten atoms.", "run_times": ["r²SCAN and HSE06 on the channel's crystal in our DFT code (8 atoms): 15 s on 16 vCPUs (AMD EPYC).", "melt, quench and vibrations of the glass with PET-MAD, 6 runs (99 atoms): 2,233 to 3,428 s each on 4 vCPUs (AMD EPYC).", "r²SCAN relaxation of the glass in our DFT code, 6 runs (99 atoms): 174 to 683 s each on 16 vCPUs (AMD EPYC, Intel Xeon).", "levels of the glass in our DFT code, once with HSE06 and twice with dielectric-dependent PBE0, 6 runs (99 atoms): 172 to 386 s each on 16 vCPUs (AMD EPYC, Intel Xeon).", "melt and quench of the insulator on the channel with PET-MAD, 10 runs (221 atoms): 524 to 1,483 s each on 16 vCPUs (AMD EPYC, Intel Xeon).", "r²SCAN relaxation of the stack in our DFT code, 10 runs (221 atoms): 180 to 525 s each on 16 vCPUs (AMD EPYC, Intel Xeon)."]}